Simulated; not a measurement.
{"formula": "MgZnSe2", "space_group": "Pmn2_1", "property": "Raman spectrum", "method": {"name": "harmonic modes at Γ, from force constants by displacements in r²SCAN+rVV10, and Born charges and Raman tensors by perturbation theory in r²SCAN, with Placzek's formula for a powder's areas at 532 nm and 300 K, off resonance", "program": "The DFT code, with our own scripts for the modes, their symmetries and their areas", "known_error": "In our tests on 40 insulators, half of 110 measured Raman lines were met within 1.4%, and nine in ten within 7%; the line of largest area was the one that is measured strongest in 8 of 10 crystals (whose spectra we took from memory), and no efficiency was set against a measured one."}, "notes": ["Strongest means of largest area. Widths aren't calculated, and a narrow line may stand taller.", "Only a few kinds of bond are examined in naming a mode's motion, so it may also stretch others.", "Stability away from Γ wasn't calculated.", "The remaining notes are on the crystal's structure and ground state.", "The gap in r²SCAN+rVV10 is typically 20 to 30% too narrow, by our tests."], "caution": "Some of these results are doubtful; see the notes after them.", "values": {"lines_allowed_by_symmetry": 21, "strongest_line_cm-1": 61, "strongest_line_percent_of_area": 22, "strongest_line_efficiency_1e-9_per_cm_per_sr": 23, "total_efficiency_1e-9_per_cm_per_sr": 100, "lines": [{"frequency_cm-1": 61, "symmetry": "B1", "area_percent_of_strongest": 100, "kinetic_energy_and_motion": "Se 64%, Zn 22%"}, {"frequency_cm-1": 61, "symmetry": "A2", "area_percent_of_strongest": 48, "kinetic_energy_and_motion": "Se 57%, Zn 34%"}, {"frequency_cm-1": 73, "symmetry": "A2", "area_percent_of_strongest": 5, "kinetic_energy_and_motion": "Se 60%, Zn 25%, Mg 15%"}, {"frequency_cm-1": 74, "symmetry": "A1", "area_percent_of_strongest": 5, "kinetic_energy_and_motion": "Se 52%, Zn 38%"}, {"frequency_cm-1": 93, "symmetry": "A1", "area_percent_of_strongest": 86, "kinetic_energy_and_motion": "Se 58%, Zn 29%"}, {"frequency_cm-1": 95, "symmetry": "B2", "area_percent_of_strongest": 63, "kinetic_energy_and_motion": "Se 54%, Zn 34%"}, {"frequency_cm-1": 146, "symmetry": "B2", "area_percent_of_strongest": 6, "kinetic_energy_and_motion": "Se 72%, Zn 23%"}, {"frequency_cm-1": 146, "symmetry": "A1", "area_percent_of_strongest": 19, "kinetic_energy_and_motion": "Se 76%, Zn 17%"}, {"frequency_cm-1": 185, "symmetry": "B2", "area_percent_of_strongest": "<1", "kinetic_energy_and_motion": "Se 95%"}, {"frequency_cm-1": 195, "symmetry": "B1", "area_percent_of_strongest": 5, "kinetic_energy_and_motion": "Zn 51%, Se 49%; stretches Zn–Se"}, {"frequency_cm-1": 200, "symmetry": "A2", "area_percent_of_strongest": 12, "kinetic_energy_and_motion": "Se 60%, Zn 40%; stretches Zn–Se"}, {"frequency_cm-1": 204, "symmetry": "B2", "area_percent_of_strongest": 6, "kinetic_energy_and_motion": "Zn 50%, Se 50%; stretches Zn–Se"}, {"frequency_cm-1": 210, "symmetry": "A1", "area_percent_of_strongest": 7, "kinetic_energy_and_motion": "Se 57%, Zn 43%; stretches Zn–Se"}, {"frequency_cm-1": 212, "symmetry": "B2", "area_percent_of_strongest": 3, "kinetic_energy_and_motion": "Zn 60%, Se 39%; stretches Zn–Se"}, {"frequency_cm-1": 212, "symmetry": "A1", "area_percent_of_strongest": 6, "kinetic_energy_and_motion": "Se 54%, Zn 45%; stretches Zn–Se"}, {"frequency_cm-1": 280, "symmetry": "A1", "area_percent_of_strongest": 33, "kinetic_energy_and_motion": "Mg 79%, Se 21%; stretches Mg–Se"}, {"frequency_cm-1": 284, "symmetry": "A2", "area_percent_of_strongest": 3, "kinetic_energy_and_motion": "Mg 76%, Se 24%; stretches Mg–Se"}, {"frequency_cm-1": 286, "symmetry": "B1", "area_percent_of_strongest": 31, "kinetic_energy_and_motion": "Mg 76%, Se 24%; stretches Mg–Se"}, {"frequency_cm-1": 289, "symmetry": "B2", "area_percent_of_strongest": 9, "kinetic_energy_and_motion": "Mg 81%, Se 18%; stretches Mg–Se"}, {"frequency_cm-1": 297, "symmetry": "A1", "area_percent_of_strongest": 7, "kinetic_energy_and_motion": "Mg 81%, Se 18%; stretches Mg–Se"}, {"frequency_cm-1": 313, "symmetry": "B2", "area_percent_of_strongest": "<1", "kinetic_energy_and_motion": "Mg 90%; stretches Mg–Se"}], "optical_modes_by_where_symmetry_allows_them": {"Raman": "4A2", "Raman and infrared": "7A1 + 3B1 + 7B2"}, "mean_electronic_permittivity": 5.19}, "structure": {"cell": {"a": 4.08, "b": 8.203, "c": 5.783}, "sites": [["Mg", "2a", 0, 0.1315, 0], ["Zn", "2a", 0, 0.6188, 0.004], ["Se", "2a", 0, 0.3832, 0.264], ["Se", "2a", 0, 0.8679, 0.2374]], "relaxed_in": "r²SCAN+rVV10", "starting_structure": "a calculated one from the Alexandria database"}, "ground_state": {"method": "r²SCAN+rVV10", "program": "dft", "energy_above_hull_meV_per_atom": 25, "magnetic_order": "none"}, "notes_on_the_results": {"notes": ["The line at 93 cm⁻¹ is 86% as strong as the strongest, so a small error could make them change places.", "A spectrum might not resolve the strongest and the line at 60.7 cm⁻¹. As one line, they would have an efficiency of 34.1 × 10⁻⁹ per cm and steradian, but only vibrations that symmetry makes equal count as one line here.", "With a least direct gap of only 2.49 eV in r²SCAN+rVV10, the Raman strengths are rough, and in our test a gap of 1.2 eV gave ZnO the wrong strongest line. They grow fast as a gap narrows, so any error in the gap shows in them, and a laser of 2.33 eV that is near the real gap, or above it, gives other strengths, by resonance.", "Polar modes are given at their transverse frequencies, with only the Raman area that is scattered within about 15 cm⁻¹ of those. Their longitudinal and oblique waves scatter at other frequencies, up to 331 cm⁻¹, and are left out of the lines, the total and the shares."]}, "run_times": {"this_property": ["r²SCAN+rVV10 finite-difference Γ-point phonons with their ground state (8 atoms, 80 k-points): 2.3 min on 16 vCPUs (Intel Xeon).", "r²SCAN DFPT permittivity and Born charges with their ground state (8 atoms, 80 k-points, 350-point k-mesh for the density and further k-points of its own for the field's response): 69 s on 16 vCPUs (Intel Xeon).", "r²SCAN DFPT Raman tensors and χ⁽²⁾ with their ground state (8 atoms, 72 k-points, 648-point k-mesh for the density and further k-points of its own for the field's response): 5.8 min on 16 vCPUs (AMD EPYC).", "Together these used 2.5 vCPU-hours."]}}